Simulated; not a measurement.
{"formula": "HgN3", "space_group": "P2_1/c", "property": "relaxed structure and formation energy", "method": {"name": "r²SCAN+rVV10", "program": "dft", "known_error": "On crystals of molecules or chains in our tests, it missed measured formation enthalpies by 0.07 eV per atom and volumes by 3% on average. Its competing phases and elements may have used any of our builds. Put on one zero, their energies agreed within 0.13 meV per atom in nine of ten, but about one magnetic run in fifty ended in another state."}, "notes": ["A learned potential took the relaxation's first steps, and DFT finished it. No distortion of lower symmetry was looked for, except any that an order of spins or orbitals brings, so the crystal may be unstable against one.", "The values with spin–orbit coupling rest on a further run, with no atom moved. All the others leave it out.", "The hull is built from a list of measured and predicted phases of these elements, in the same method. Most of those were relaxed by a learned potential and then loosely by DFT, which in a few left the potential's cell as it was.", "The cohesive energy is relative to free atoms, and not to free molecules.", "A label such as N1 counts that element's sites, in the structure's order.", "The formation energy is relative to solid Hg and N₂ molecules.", "Our list of phases has no other structure of this formula, so none was compared.", "r²SCAN makes azides too stable beside N₂. In our tests without dispersion, 11 metal azides all came out below their measured formation enthalpies (Gray and Waddington, 1956, Proc. R. Soc. Lond. A 235, 106), by 0.5 to 1.1 eV for each N₃ group. So an azide can seem stable though the real one would release energy by giving off N₂.", "In a crystal of molecules, the gap in r²SCAN+rVV10 was typically 35 to 45% narrower than by G₀W₀ in our tests."], "structure": {"cell": {"a": 3.476, "b": 12.488, "c": 6.207, "beta": 110.49}, "sites": [["Hg", "4e", 0.0927, 0.0383, 0.2027], ["N", "4e", 0.2385, 0.1008, 0.5498], ["N", "4e", 0.383, 0.189, 0.5931], ["N", "4e", 0.5267, 0.2278, 0.1451]], "relaxed_in": "r²SCAN+rVV10", "before_relaxation": {"source": "a measured one from the Crystallography Open Database", "space_group": "P2_1/c", "cell": {"a": 3.58, "b": 12.591, "c": 6.21, "beta": 110.88}, "sites": [["Hg", "4e", 0.0899, 0.035, 0.2044], ["N", "4e", 0.241, 0.0987, 0.551], ["N", "4e", 0.383, 0.1852, 0.586], ["N", "4e", 0.497, 0.2319, 0.135]]}}, "values": {"formation_energy_eV_per_atom": 0.532, "energy_above_hull_meV_per_atom": 567, "cohesive_energy_eV_per_atom": 3.25, "band_gap_eV": 2.46, "gap_is_direct": false, "least_direct_gap_eV": 2.66, "density_g_per_cm3": 6.39, "volume_Å3_per_atom": 15.77, "magnetic_order": "none", "formation_energy_with_spin_orbit_eV_per_atom": 0.535, "band_gap_with_spin_orbit_eV": 2.46, "least_direct_gap_with_spin_orbit_eV": 2.52, "dimensions_of_bonding": 0, "is_polar": false, "nearest_neighbours_Å": {"N–N": 1.15, "Hg–N": 2.18}, "neighbours": {"Hg": "6 N (1 at 2.18 and 5 at 2.82 to 3.02 Å) and 1 Hg at 2.55 Å [1 more N at 3.37 Å]", "N1": "1 N at 1.20 Å and 3 Hg (1 at 2.18, 1 at 2.82 and 1 at 2.88 Å)", "N2": "2 N at 1.15 and 1.20 Å (177° apart)", "N3": "1 N at 1.15 Å and 1 Hg at 2.89 Å (N–N–Hg 125°)"}, "lowest_mixture_of_other_formulas": [{"formula": "N2", "space_group": "P4_2/mnm", "share_of_atoms": 0.75, "formation_energy_eV_per_atom": -0.047, "structure_is_from": "the Materials Project"}, {"formula": "Hg", "share_of_atoms": 0.25}], "energy_above_that_mixture_meV_per_atom": 567}, "measured": ["Measured at an unlisted temperature: a = 3.580 Å, b = 12.591 Å, c = 6.210 Å and β = 110.88° (Nockemann et al., Zeitschrift für anorganische und allgemeine Chemie 629, 2079, 2003; COD 1532754). The relaxed volume is 3.5% smaller. In the measured cell, the relaxed fractional coordinates put every atom within 0.12 Å of its measured place. One N atom's nearest N in the measured crystal lies at 1.12 Å, and in the relaxed one those two lie 1.15 Å apart. Either the calculation or the measurement may be at fault, since published coordinates are often much less sure than the cell.", "Measured: formation enthalpy 594.1 kJ/mol for Hg2(N3)2 (298 K)."], "notes_on_the_results": {"notes": ["Through its 6 N, Hg shares edges with 4 Hg.", "The strongest bonds, judged by their lengths, form separate Hg₂N₆ groups, and the shortest contact between those is Hg–N at 2.82 Å.", "No moments survive from a start with parallel spins.", "The band gap is indirect, from the zone-boundary point k = (0.5, 0, 0) to Γ. The least direct gap lies at the zone-boundary point k = (0.5, 0, 0). Here k is in the reciprocal axes of the conventional cell."]}, "run_times": {"relaxation_and_ground_state": ["r²SCAN+rVV10 single point, 2 runs (16 atoms): 13 s (24 k-points) and 16 s (36 k-points, spin-polarised) on 4 vCPUs (Intel Xeon).", "r²SCAN+rVV10 relaxation (16 atoms, 36 k-points, 11 steps): 38 s on 4 vCPUs (Intel Xeon Platinum 8488C).", "r²SCAN+rVV10 relaxation (16 atoms, 160 k-points, 2 steps): 13 s on 16 vCPUs (Intel Xeon).", "r²SCAN+rVV10 single point with band energies, 3 runs (16 atoms, 36 k-points): from 8 s (bands at 30 k-points) to 21 s (bands at 117 k-points) on 4 vCPUs, summing to 48 s.", "r²SCAN+rVV10+SOC single point with band energies (16 atoms, 24 k-points, bands at 14 k-points): 7 s on 16 vCPUs (AMD EPYC).", "Together these used 13 vCPU-minutes."]}}